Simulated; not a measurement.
{"formula": "NbNi3", "space_group": "I4/mmm", "property": "surface energy and work function", "of": {"face": "(1 0 1)", "terminations": ["Ni, with Ni at 0.81 Å and Nb at 1.62 Å beneath it as cut", "Ni, with Nb at 0.81 Å beneath it as cut"]}, "method": {"name": "r²SCAN on a slab", "program": "dft", "known_error": "In our r²SCAN tests, work functions were 0.2 eV too low on average and up to 0.7 (37 faces of 16 crystals), and five elements' mean surface energies within 21% of measurement; compounds' are untested."}, "notes": ["The slab has no spin, so any moment that Ni would take up at the face is left out.", "The surface stress is rough: in our test on one face of a metal, it went from 0.8 to 1.9 N/m with the mesh and the thickness.", "The cut breaks 40.4 Ni–Ni (2.55 to 2.59 Å) and 26.9 Nb–Ni (2.55 to 2.59 Å) bonds per nm², for the two new faces together.", "The slab's two sides differ, so its energy and stress are their means, and any pair of numbers is in the order of the terminations.", "The slab is bare and stoichiometric. A learned potential (PET-OMat) chose its cut and starting positions, from which r²SCAN relaxed it, with its middle held. A reconstruction may have been missed, and no other thickness was tried.", "The remaining notes are on the crystal's structure and ground state.", "A real form can lie above another if it is made at high pressure or temperature. DFT can also misrank two forms, as r²SCAN puts rutile above anatase, and hcp Co above bcc."], "structure": {"cell": {"a": 3.606, "c": 7.416}, "sites": [["Nb", "2a", 0, 0, 0], ["Ni", "2b", 0, 0, 0.5], ["Ni", "4d", 0, 0.5, 0.25]], "relaxed_in": "r²SCAN", "starting_structure": "a calculated one from the Materials Project", "slab": {"atoms": 20, "thickness_A": 16.2, "surface_cell": {"a": 3.61, "b": 4.5, "gamma": 113.6}}}, "values": {"mean_surface_energy_J_per_m2": 2.97, "work_function_eV": [4.56, 4.68], "mean_tensile_surface_stress_averaged_over_directions_N_per_m": 2.2, "outer_atoms_move_out_from_slab_middle_A": [{"Ni": -0.11}, {"Ni": -0.18}]}, "ground_state": {"method": "r²SCAN", "program": "dft", "energy_above_hull_meV_per_atom": 7, "magnetic_order": "none"}, "notes_on_the_results": {"notes": ["Another cut of this face gives 2.93 J/m².", "The remaining notes are on the crystal's structure and ground state.", "The crystal lies 7 meV per atom above another structure of this formula, a measured one (COD 1522733) in space group Pmmn."]}, "run_times": {"this_property": ["The learned potential PET-OMat, first guess at the structure, which DFT may not use (4 atoms): 8 s on 4 vCPUs (Intel Xeon).", "The learned potential PET-OMat, screening and relaxations of candidate slabs, 3 runs (at most 112 atoms): from 22 s (1 face) to 99 s (13 faces) on 16 vCPUs, summing to 2.5 min.", "r²SCAN relaxation in a fixed cell, 4 runs (cell with vacuum): from 1.7 min (28 atoms, 64 k-points, 4 steps) to 5.2 min (40 atoms, 50 k-points, 4 steps) on 16 vCPUs, summing to 12 min.", "r²SCAN single point, 3 runs (cell with vacuum): from 67 s (20 atoms, 225 k-points) to 2.0 min (40 atoms, 105 k-points) on 16 vCPUs, summing to 5.0 min.", "r²SCAN single point, 5 runs: from 63 s (4 atoms, 4,050 k-points) to 2.7 min (16 atoms, 225 k-points, cell with vacuum) on 4 vCPUs (Intel Xeon), summing to 8.9 min.", "Together these used 5.7 vCPU-hours.", "These runs were for 4 cuts of its faces together."]}}